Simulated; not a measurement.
{"formula": "Lu8Te", "space_group": "P-62m", "property": "electric field gradients and quadrupole couplings", "method": {"name": "r²SCAN", "program": "dft", "known_error": "In our tests on 74 crystals, 83 quadrupole couplings of various elements lay typically 10% from the measured ones, and within 25% four times in five, though small ones can be far off."}, "notes": ["The gradients are for atoms at rest. Vzz is the tensor's principal value of largest size. A coupling is the size of eQVzz/h, for the isotope's tabulated quadrupole moment Q (Stone, IAEA, INDC(NDS)-0833, 2021). A site's number counts its element's sites in the structure's order.", "Spin–orbit coupling is left out, which can move the gradients at and beside Lu and Te. In our tests it moved some heavy elements' by next to nothing, and Bi's in Bi₂Se₃ by over half."], "caution": "Some of these results are doubtful; see the notes after them.", "structure": {"cell": {"a": 8.947, "c": 3.688}, "sites": [["Lu", "2c", "1/3", "2/3", 0], ["Lu", "3f", 0.2772, 0, 0], ["Lu", "3g", 0.612, 0, 0.5], ["Te", "1b", 0, 0, 0.5]], "relaxed_in": "r²SCAN", "starting_structure": "a measured one from the Crystallography Open Database"}, "values": {"sites": {"Lu1": {"Vzz_1e21_V_per_m2": -5.38, "asymmetry": 0.0, "Vzz_axis": "along c", "isotope": "175Lu", "quadrupole_coupling_size_MHz": 454, "highest_NQR_line_MHz": 97.2}, "Lu2": {"Vzz_1e21_V_per_m2": -2.06, "asymmetry": 0.8, "Vzz_axis": "at right angles to c", "isotope": "175Lu", "quadrupole_coupling_size_MHz": 174, "highest_NQR_line_MHz": 34.7}, "Lu3": {"Vzz_1e21_V_per_m2": -21.4, "asymmetry": 0.53, "Vzz_axis": "along c (towards a neighbouring Lu)", "isotope": "175Lu", "quadrupole_coupling_size_MHz": 1810, "highest_NQR_line_MHz": 376}, "Te": {"Vzz_1e21_V_per_m2": -19.1, "asymmetry": 0.0}}}, "ground_state": {"method": "r²SCAN", "program": "dft", "energy_above_hull_meV_per_atom": 0, "magnetic_order": "none"}, "notes_on_the_results": {"notes": ["At Te, a coarser mesh of k-points may change the gradient by up to a quarter, or by 0.04 × 10²¹ V/m² where it is small.", "Where the asymmetry is near 1, Vzz's sign and axis say little."]}, "run_times": {"this_property": ["r²SCAN single point with electric field gradients (9 atoms, 1,782 k-points): 57 s on 16 vCPUs (AMD EPYC).", "r²SCAN single point with electric field gradients (9 atoms, 833 k-points): 87 s on 4 vCPUs (AMD EPYC).", "Together these used 21 vCPU-minutes."]}}